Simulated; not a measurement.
{"formula": "CdCr2O4", "space_group": "Fd-3m", "property": "the electronic and static permittivities, Born charges and optical vibrations at Γ", "method": {"name": "the dielectric response, starting from the crystal as relaxed in r²SCAN+D3", "program": "our DFT code", "run_in": "PBEsol+U", "as_run": ["Perturbation theory here doesn't take r²SCAN+D3 with spin, so the crystal was relaxed again in PBEsol+U, with a U of 2.8 eV on Cr. Its cell is then 0.5% larger, and its gap on the k-mesh is 2.35 eV."], "in_general": "Perturbation theory gives the electronic permittivity and Born charges, without dispersion corrections. Where it can't take the ground state's functional, the crystal is relaxed in another. Harmonic vibrations give the ions' part. Against measurements, r²SCAN's electronic permittivity was typically 5% off (HSE06's 2%), at worst 31% high or 66% low, and the top frequency 3%. Across 120 crystals, r²SCAN's static permittivity was typically 4% off below 20, and 21% above. Our DFT code gives the electrons' response and force constants. A repeat uses VASP. Our own scripts take slopes where VASP gives only forces or Berry phases, impose symmetry and sum rules, find the modes, and apply Gonze and Lee's formulas.", "caveats": ["In our tests on other crystals, without a U, PBEsol's electronic permittivity was typically 10% above measurement, and more at narrow gaps."]}, "notes": ["Our DFT code calculated the response to a field and the vibrations at Γ by perturbation theory in PBEsol+U, for the relaxed crystal, in its magnetic order and averaged over that order's domains."], "values": {"electronic_permittivity": 5.4, "static_permittivity": 10.4, "refractive_index": 2.323, "birefringence": 0, "lowest_optical_vibration_at_Γ_in_cm⁻¹": 128, "highest_vibration_at_Γ_without_the_longitudinal_shift_in_cm⁻¹": 664, "highest_vibration_at_Γ_with_the_longitudinal_shift_in_cm⁻¹": 664}, "structure": {"origin_choice": 2, "cell": {"a": 8.583}, "sites": [["Cd", "8a", 0.125, 0.125, 0.125], ["Cr", "16d", 0.5, 0.5, 0.5], ["O", "32e", 0.2684, 0.2684, 0.2684]], "relaxed_in": "r²SCAN+D3", "starting_structure": "a measured one from the Crystallography Open Database"}, "notes_on_the_results": {"notes": ["Perturbation theory here doesn't take r²SCAN+D3 with spin, so the crystal was relaxed again in PBEsol+U, with a U of 2.8 eV on Cr. Its cell is then 0.5% larger, and its gap on the k-mesh is 2.35 eV. In our tests on other crystals, without a U, PBEsol's electronic permittivity was typically 10% above measurement, and more at narrow gaps.", "Electronic permittivity ε∞, with the ions held: 5.40. Well below the gap and above the vibrations, the mean gives a refractive index of 2.323.", "Born charges in e, as means over directions: Cd +2.37, Cr +2.98 (principal values +2.23, +2.23 and +4.48), O −2.08.", "Static permittivity, with the ions free and the cell held: 10.4. Of the 5.00 that the ions add to the mean, 3.23 comes from the vibration at 467 cm⁻¹ (kinetic energy 66% O and 34% Cr), 0.93 from that at 145 cm⁻¹ (51% Cd, 31% Cr and 17% O) and 0.50 from that at 589 cm⁻¹ (83% O and 16% Cr). The polar vibrations' mean frequency, weighted by what each adds and taken over inverse squares, is 282 cm⁻¹.", "Optical vibrations at Γ, without the longitudinal shift, in cm⁻¹: 128 (×3), 145* (×3), 194 (×3), 298 (×2), 351* (×3), 405 (×3), 429 (×3), 439 (×2), 443, 450 (×2), 467* (×3), 483 (×3), 576 (×3), 589* (×3), 640, 664. Those marked * are infrared-active. The lowest one's kinetic energy is 96% Cd, and the highest one's 100% O. With the field that a long polar wave brings, the polar vibrations reach 660 cm⁻¹ at most, so the highest frequency is still the 664 of one that isn't polar."]}, "run_times": {"this_calculation": ["Our DFT code, PBEsol+U single point, 2 runs (28 atoms, spin-polarised): 45 s (36 k-points) and 2.1 min (108 k-points) on 4 vCPUs (Intel Xeon).", "Our DFT code, PBEsol+U relaxation (28 atoms, 36 k-points, spin-polarised, 4 steps): 73 s on 16 vCPUs (Intel Xeon).", "Our DFT code, PBEsol+U single point with band energies, 3 runs (28 atoms, 108 k-points, spin-polarised): from 59 s (bands at 60 k-points) to 71 s (bands at 65 k-points) on 16 vCPUs, summing to 3.2 min.", "Our DFT code, PBEsol+U DFPT Γ-point phonons, permittivity and Born charges with their ground state (28 atoms, 64 k-points, 64-point k-mesh for the field's response in a reduced basis, spin-polarised): 22 min on 16 vCPUs (AMD EPYC).", "Together these used 7.2 vCPU-hours."]}}